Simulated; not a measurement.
{"formula": "FeScO3", "space_group": "R3c", "property": "refractive index and optical absorption", "method": {"name": "r²SCAN+U by independent particles, moved to HSE06's gap, without excitons, local fields, phonons or spin–orbit coupling", "program": "dft", "known_error": "We have no test on magnets, and in our tests on 54 other crystals with direct gaps over 1.2 eV, it missed the refractive index measured below the gap by 3% on average."}, "notes": ["In a magnet one shift for all transitions is crude, and those within an ion's own shell, which colour many such crystals, are missing.", "The onsets share the error of HSE06's gap. In our tests on 44 magnetic insulators of 3d metals, HSE06 missed the measured gap, mostly an edge of absorption, by 0.7 eV on average, and was usually too wide.", "Coordinates of k are in the reciprocal axes of the conventional cell.", "The remaining notes are on the crystal's structure and ground state.", "The measured crystal that matches it was made under high pressure, and may be only metastable at normal pressure.", "Another structure of this formula, one from the Materials Project in space group P6_3cm, lies 8 meV per atom below the crystal.", "A real form can lie above another if it is made at high pressure or temperature. DFT can also misrank two forms, as r²SCAN puts rutile above anatase, and hcp Co above bcc.", "In our tests on oxides, the gap in r²SCAN with a U missed measured ones by 0.5 eV on average, and was about as often too wide as too narrow.", "r²SCAN+U can choose the wrong magnetic order, or give one to a crystal that really has none."], "structure": {"cell": {"a": 5.202, "c": 13.935}, "sites": [["Fe", "6a", 0, 0, 0], ["Sc", "6a", 0, 0, 0.2113], ["O", "18b", 0.0194, 0.3104, 0.1036]], "relaxed_in": "r²SCAN+U (U = 2.5 eV on Fe)", "starting_structure": "a measured one from the Crystallography Open Database"}, "values": {"refractive_index_at_long_wavelengths": 2.17, "electronic_permittivity": 4.7, "refractive_index_at_589_nm": 2.25, "refractive_index_at_589_nm_by_polarisation": {"across c": 2.27, "along c": 2.2}, "birefringence_at_long_wavelengths": 0.062, "birefringence_at_589_nm": 0.069, "abbe_number": 19, "onset_of_direct_absorption_at_1_per_μm_eV": 4.08, "onset_above_band_gap_eV": 0.1, "onset_of_direct_absorption_at_10_per_μm_eV": 4.1, "direct_absorption_at_589_nm_per_μm": 0, "efficiency_of_an_ideal_solar_cell_0.5_μm_thick_by_direct_absorption_percent": 0.0}, "ground_state": {"method": "r²SCAN+U", "program": "dft", "energy_above_hull_meV_per_atom": 31, "magnetic_order": "antiferromagnetic"}, "notes_on_the_results": {"notes": ["Every transition is moved up by 1.05 eV, which makes the least direct gap 4.08 eV, as in HSE06. The band gap in HSE06 is 3.99 eV, and without phonons nothing is absorbed between the two.", "The transition across r²SCAN+U's least direct gap, at a point near k = (0, 0, 0.29), is weak: its Kane energy 2|p|²/m is 0.18 eV, as a mean over polarisations (0.27 across c and 0.00 along c). No transition at that point up to 3.0 eV higher has a mean Kane energy of 1 eV. But absorption is strong just above that gap, so the transition across the least direct gap doesn't describe the edge.", "Up to 11 eV, the mean ε₂, smoothed, has 6 peaks, of which the lowest in energy and the most prominent are 5.5 at 4.3 eV, 6.4 at 5.2 eV, 4.5 at 5.9 eV and 5.4 at 10.1 eV."]}, "run_times": {"this_property": ["HSE06 single point with band energies (10 atoms, 4×4×4 k-mesh, bands at 4 k-points, spin-polarised): 60 s on 16 vCPUs (AMD EPYC).", "r²SCAN+U single point with independent-particle optics, 2 runs (10 atoms, 7×7×7 k-mesh, spin-polarised): 39 s (1 k-point for the optics, 36 empty bands) and 15 min (47 empty bands) on 4 vCPUs (AMD EPYC).", "Together these used 77 vCPU-minutes."]}}